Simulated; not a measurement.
{"formula": "CeCrOSe2", "space_group": "C2/m", "property": "plasma frequency and Fermi velocity", "method": {"name": "r²SCAN", "program": "The DFT code and BoltzTraP2 26.3.1", "known_error": "In our tests on 28 metals, its plasma frequencies missed the measured ones by 13% in the median and were mostly too high, most of all in the magnets Fe and FeSn, at 1.7 and 2.6 times the measured."}, "notes": ["BoltzTraP2 interpolated the bands from 2169 irreducible k-points. The sums over the Fermi surface are at 300 K, without spin–orbit coupling. The plasma frequency is Drude's, unscreened. All electrons are taken to have one mean free path λ, which isn't calculated. Correlations that make electrons heavier are left out.", "These are the figures of the magnetic order that is given, and can change much with that order.", "Where Ce's 4f states lie at the Fermi level, their correlation can make the real velocity and plasma frequency far lower.", "The remaining notes are on the crystal's structure and ground state.", "r²SCAN leaves the 4f electron of trivalent Ce at the Fermi level, which can make an insulator a metal. A partly filled 4f shell has several states in r²SCAN, and a calculation can end in one that is up to 0.1 eV per atom above the lowest.", "Without a U, r²SCAN can turn an insulating sulfide or selenide with moments into a metal, as r²SCAN did GaV₄S₈ in our tests, though most such metals had no gap in HSE06 either.", "r²SCAN can give a metal moments that are too large, or that the real one lacks, and can choose the wrong order."], "values": {"plasma_frequency_eV": 0.72, "rms_fermi_velocity_1e5_m_per_s": 0.85, "resistivity_times_mean_free_path_1e-16_ohm_m2": 129, "lowest_plasma_frequency_eV": 0.46, "highest_plasma_frequency_eV": 0.97, "resistivity_times_mean_free_path_along_best_axis_1e-16_ohm_m2": 82.7, "resistivity_times_mean_free_path_along_worst_axis_1e-16_ohm_m2": 214, "spin_polarisation_of_current_percent": 100}, "structure": {"cell": {"a": 11.69, "b": 3.865, "c": 8.287, "beta": 90.46}, "sites": [["Ce", "4i", 0.2274, 0, 0.306], ["Cr", "2a", 0, 0, 0], ["Cr", "2d", 0, 0.5, 0.5], ["O", "4i", 0.3338, 0, 0.5574], ["Se", "4i", 0.0467, 0, 0.6989], ["Se", "4i", 0.3598, 0, 0.9695]], "relaxed_in": "r²SCAN", "starting_structure": "a calculated one from the Materials Project"}, "ground_state": {"method": "r²SCAN", "program": "dft", "energy_above_hull_meV_per_atom": 0, "magnetic_order": "ferromagnetic"}, "notes_on_the_results": {"notes": ["The plasma frequency is 0.97 eV at 6° from the normal to the ab plane, 0.63 along b and 0.46 at 6° from a, with a root mean square of 0.72.", "The resistivity times λ is 82.7 × 10⁻¹⁶ Ω m² at 8° from the normal to the ab plane, 153 along b and 214 at 8° from a, with a harmonic mean of 129.", "The mean plasma frequency is 0.72 eV for the majority spin and 0.03 eV for the minority spin, which add in squares. In these sums the two spins have 0.52 and 0.00 states per eV and atom. With one relaxation time, the current's spin polarisation is 100%, in favour of the majority spin."]}, "run_times": {"this_property": ["r²SCAN single point with band energies, 19 runs (10 atoms, 432 k-points, spin-polarised): from 1.9 min (bands at 295 k-points) to 3.3 min (bands at 542 k-points) on 16 vCPUs (AMD EPYC), summing to 51 min.", "BoltzTraP2, band interpolation and Boltzmann transport, 4 runs (10 atoms): from 3 s (5 bands, 112 irreducible k-points) to 27 s (6 bands, 2,169 irreducible k-points) on 4 vCPUs (Intel Xeon), summing to 40 s.", "Together these used 14 vCPU-hours."]}}